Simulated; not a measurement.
{"formula": "Co2IrGa3", "space_group": "P4/mmm", "property": "electric field gradients and quadrupole couplings", "method": {"name": "r²SCAN", "program": "our DFT code", "known_error": "In our tests on 74 crystals, none a known magnet or with a U, 83 quadrupole couplings lay typically 10% from the measured ones, but small ones can be far off, and in four salts with nearly degenerate d orbitals Fe's Mössbauer splittings were mostly 1.6 to 3 times too large."}, "notes": ["The gradients are for atoms at rest. Vzz is the tensor's principal value of largest size. A coupling is the size of eQVzz/h, for the isotope's tabulated quadrupole moment Q (Stone, IAEA, INDC(NDS)-0833, 2021). A site's number counts its element's sites in the structure's order. The gradients are calculated with harder PAW data than usual, which can change the gradients at elements other than Ir by about a tenth.", "Spin–orbit coupling is left out, which can move the gradients at and beside Ir. In our tests it moved some heavy elements' by next to nothing, and Bi's in Bi₂Se₃ by over half.", "The gradient at Ir is less sure than the known error says. In our repeats of gradients over 0.3 × 10²¹ V/m² that passed our other checks, our DFT code's and VASP's sizes differed by over a quarter at 17 of 48 sites of Ni and 12 of 44 of Ir, against 4% of all others.", "The gradients are those of the magnetic state, whose order, uneven filling of the orbitals or slight distortion can give a site a gradient or an asymmetry that the structure's symmetry forbids. Where it makes a site's atoms differ, the largest is given. An NQR line leaves out the hyperfine field of that order, which would split it.", "The remaining notes are on the crystal's structure and ground state.", "r²SCAN puts the magnetic metals Cr, Fe and Co too low in energy beside many of their compounds, so one that has been made can seem unstable, most of all where that element is among its competing phases.", "r²SCAN can give a metal moments that are too large, or that the real one lacks, and can choose the wrong order."], "caution": "Some of these results are doubtful; see the notes after them.", "structure": {"cell": {"a": 2.944, "c": 8.591}, "sites": [["Co", "2g", 0, 0, 0.3399], ["Ir", "1a", 0, 0, 0], ["Ga", "1d", 0.5, 0.5, 0.5], ["Ga", "2h", 0.5, 0.5, 0.1827]], "relaxed_in": "r²SCAN", "starting_structure": "a calculated one from the Alexandria database"}, "values": {"sites": {"Co": {"Vzz_1e21_V_per_m2": -1.84, "asymmetry": 0.0, "isotope": "59Co", "quadrupole_coupling_size_MHz": 18.7, "highest_NQR_line_MHz": 4.01}, "Ga1": {"Vzz_1e21_V_per_m2": 0.77, "asymmetry": 0.0, "isotope": "69Ga", "quadrupole_coupling_size_MHz": 3.18, "highest_NQR_line_MHz": 1.59}, "Ga2": {"Vzz_1e21_V_per_m2": -0.13, "asymmetry": 0.0, "isotope": "69Ga", "quadrupole_coupling_size_MHz": 0.537, "highest_NQR_line_MHz": 0.268}}}, "ground_state": {"method": "r²SCAN", "program": "our DFT code", "energy_above_hull_meV_per_atom": 40, "magnetic_order": "antiferromagnetic"}, "notes_on_the_results": {"notes": ["At Ir, a coarser mesh of k-points changes the gradient by 22%.", "By Löwdin's projections, Ir's d orbitals hold 8.14 electrons, and dxy + dx²−y² − (dxz + dyz)/2 − dz² is −0.01, with z along the axis of Vzz. These counts move charge from anions to cations, so they compare only between sites with like neighbours, and to about 0.03 electron. A positive imbalance makes Vzz more positive, but uneven p orbitals, which aren't counted, often outweigh it.", "At Co, Ga1 and Ga2, a coarser mesh of k-points may change the gradient by up to a quarter, or by 0.04 × 10²¹ V/m² where it is small."]}, "run_times": {"this_property": ["Our DFT code, r²SCAN single point with electric field gradients, 2 runs (6 atoms, spin-polarised, 800 eV cutoff): 96 s (2,420 k-points) and 2.3 min (5,292 k-points) on 16 vCPUs (AMD EPYC).", "Our DFT code, r²SCAN single point (6 atoms, 1,152 k-points, spin-polarised): 89 s on 4 vCPUs (AMD EPYC).", "Together these used 69 vCPU-minutes."]}}